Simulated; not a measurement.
{"formula": "Sr2YTcO6", "space_group": "P2_1/c", "property": "magnetic ground state among collinear orders", "method": {"name": "r²SCAN", "program": "dft", "known_error": "On insulators without a U in our tests, it told rightly whether a magnet has a net moment or is an antiferromagnet in 124 of 135, missed measured ordered moments by 0.4 μB on average, and gave an order to 9 of 22 that really have none. Its competing phases and elements may have used any of our builds. Put on one zero, their energies agreed within 0.13 meV per atom in nine of ten, but about one magnetic run in fifty ended in another state."}, "notes": ["The moments are spins alone, and a site's is that within a sphere whose radius is about 0.4 of its atom's shortest bond. That holds only a third to three quarters of a 4d or 5d ion's spin.", "A label such as O2 counts that element's sites, in the structure's order."], "caution": "Some of these results are doubtful; see the notes after them.", "structure": {"cell": {"a": 5.8, "b": 5.836, "c": 9.978, "beta": 125.41}, "sites": [["Sr", "4e", 0.26, 0.0331, 0.7498], ["Y", "2a", 0, 0, 0], ["Tc", "2d", 0.5, 0, 0.5], ["O", "4e", 0.1932, 0.0168, 0.2683], ["O", "4e", 0.2721, 0.7057, 0.0416], ["O", "4e", 0.3427, 0.2347, 0.041]], "relaxed_in": "r²SCAN", "starting_structure": "a calculated one from the Alexandria database"}, "values": {"magnetic_order": "ferromagnetic", "kind_of_order_is_decided_in_this_method": false, "net_moment_μB_per_formula_unit": 2.0, "magnetisation_T": 0.17, "site_moments_μB": {"Tc": 1.11, "O2": 0.07, "O3": 0.03}, "list_of_orders": [{"order": "parallel spins", "energy_meV_per_magnetic_atom": 0}, {"order": "spins opposed in 3/5 of the Tc–Tc pairs at 5.79 Å and none at 5.84 Å", "energy_meV_per_magnetic_atom": 2.0}, {"order": "spins opposed in half of the Tc–Tc pairs at 5.79 Å and half at 5.84 Å", "energy_meV_per_magnetic_atom": 3.9}, {"order": "spins opposed in 2/5 of the Tc–Tc pairs at 5.79 Å and all at 5.84 Å", "energy_meV_per_magnetic_atom": 6.2}]}, "ground_state": {"method": "r²SCAN", "program": "dft", "energy_above_hull_meV_per_atom": 0}, "notes_on_the_results": {"notes": ["By their coarse meshes of k-points, the list's energies can be several meV off.", "The magnetic order is undecided, since the lowest states are too close to rank with confidence. The values are for one of them.", "This is the lowest state found from ten collinear starts. The list's distances and energies, per Tc, are from rougher runs with fewer k-points, on the structure relaxed from parallel spins. The list leaves out further states, from +7.2 up.", "Without a U, the gap in r²SCAN of a compound with moments on an open d shell can be several times too narrow."]}}